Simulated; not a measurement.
{"formula": "C24H28N2", "space_group": "P-1", "property": "relaxed structure and formation energy", "method": {"name": "r²SCAN+rVV10", "program": "dft", "known_error": "On molecular and organic crystals with hydrogen in our tests, none with a Hubbard U, it put 14 formation energies 0.1 eV per atom below their measured enthalpies, and made volumes 5% too small, on average. Its competing phases and elements may have used any of our builds. Put on one zero, their energies agreed within 0.13 meV per atom in nine of ten, but about one magnetic run in fifty ended in another state."}, "notes": ["The hull is built from a list of measured and predicted phases of these elements, in the same method. Most of those were relaxed by a learned potential and then loosely by DFT, which in a few left the potential's cell as it was.", "The formation energy leaves out zero-point energy, which matters with so much hydrogen.", "The cohesive energy is relative to free atoms, and not to free molecules.", "An organic compound can lie far above the hull and still keep, since its bonds change only over high barriers.", "The groups are judged by their atoms' distances, and leave out bonds to metals.", "A label such as C1 counts that element's sites, in the structure's order.", "The formation energy is relative to graphite, H₂ molecules and N₂ molecules.", "Our list of phases has no other structure of this formula, so none was compared."], "caution": "Some of these results are doubtful; see the notes after them.", "structure": {"cell": {"a": 7.169, "b": 7.777, "c": 9.032, "alpha": 105.38, "beta": 106.1, "gamma": 99.9}, "sites": [["C", "2i", 0.011, 0.3017, 0.2163], ["C", "2i", 0.1107, 0.5093, 0.2865], ["C", "2i", 0.171, 0.1951, 0.2285], ["C", "2i", 0.2148, 0.1244, 0.6506], ["C", "2i", 0.2536, 0.1706, 0.815], ["C", "2i", 0.2601, 0.5644, 0.2043], ["C", "2i", 0.2959, 0.9892, 0.5712], ["C", "2i", 0.3789, 0.0885, 0.9106], ["C", "2i", 0.4067, 0.1276, 0.078], ["C", "2i", 0.4201, 0.9093, 0.6591], ["C", "2i", 0.4109, 0.4479, 0.2115], ["C", "2i", 0.4701, 0.9577, 0.8313], ["H", "2i", -0.0031, 0.5868, 0.2742], ["H", "2i", 0.084, 0.7368, 0.9119], ["H", "2i", 0.0861, 0.7376, 0.7172], ["H", "2i", 0.1026, 0.0462, 0.1715], ["H", "2i", 0.1179, 0.1876, 0.5794], ["H", "2i", 0.1864, 0.2685, 0.8769], ["H", "2i", 0.1904, 0.5464, 0.4181], ["H", "2i", 0.2492, 0.2218, 0.3596], ["H", "2i", 0.1784, 0.5429, 0.0759], ["H", "2i", 0.258, 0.9478, 0.4398], ["H", "2i", 0.3413, 0.7109, 0.2615], ["H", "2i", 0.4786, 0.8044, 0.5963], ["H", "2i", 0.4938, 0.5243, 0.8597], ["H", "2i", 0.5125, 0.4871, 0.3396], ["N", "2i", 0.3068, 0.252, 0.1467]], "relaxed_in": "r²SCAN+rVV10", "before_relaxation": {"source": "a measured one from the Crystallography Open Database", "space_group": "P-1", "cell": {"a": 7.388, "b": 7.625, "c": 9.047, "alpha": 101.6, "beta": 103.11, "gamma": 99.66}, "sites": [["C", "2i", 0.028, 0.3181, 0.2168], ["C", "2i", 0.1317, 0.5166, 0.2935], ["C", "2i", 0.1669, 0.1935, 0.2124], ["C", "2i", 0.2068, 0.1119, 0.6537], ["C", "2i", 0.2448, 0.1603, 0.8126], ["C", "2i", 0.2879, 0.5779, 0.2188], ["C", "2i", 0.2937, 0.9791, 0.5804], ["C", "2i", 0.3723, 0.081, 0.9089], ["C", "2i", 0.4093, 0.1303, 0.0737], ["C", "2i", 0.4162, 0.9006, 0.667], ["C", "2i", 0.4201, 0.4469, 0.2132], ["C", "2i", 0.4632, 0.9487, 0.8349], ["H", "2i", 0.0393, 0.5965, 0.2837], ["H", "2i", 0.0468, 0.6916, 0.8913], ["H", "2i", 0.0619, 0.7219, 0.724], ["H", "2i", 0.0972, 0.0674, 0.1526], ["H", "2i", 0.1222, 0.1668, 0.5918], ["H", "2i", 0.1854, 0.2487, 0.8605], ["H", "2i", 0.1885, 0.53, 0.4065], ["H", "2i", 0.2284, 0.189, 0.3204], ["H", "2i", 0.2293, 0.5852, 0.1109], ["H", "2i", 0.2656, 0.9448, 0.4693], ["H", "2i", 0.3623, 0.7021, 0.2794], ["H", "2i", 0.472, 0.8117, 0.6153], ["H", "2i", 0.4889, 0.5173, 0.8465], ["H", "2i", 0.4942, 0.4541, 0.321], ["N", "2i", 0.3122, 0.2597, 0.1393]]}}, "values": {"formation_energy_eV_per_atom": -0.052, "energy_above_hull_meV_per_atom": 133, "cohesive_energy_eV_per_atom": 4.87, "band_gap_eV": 1.66, "gap_is_direct": false, "least_direct_gap_eV": 1.79, "density_g_per_cm3": 1.27, "volume_Å3_per_atom": 8.33, "magnetic_order": "none", "covalent_groups_of_non_metals_per_formula_unit": {"C24H28N2": 1}, "dimensions_of_bonding": 0, "is_polar": false, "nearest_neighbours_Å": {"C–H": 1.08, "C–C": 1.37, "C–N": 1.41}, "neighbours": {"C1, C2 and C6": "2 H at 1.09 to 1.10 Å (106 to 107° apart) and 2 C at 1.52 to 1.53 Å (C–C–C 110 to 111°)", "C3 and C11": "2 H at 1.09 to 1.11 Å (107° apart), 1 N at 1.45 Å and 1 C at 1.52 Å (N–C–C 110 to 111°)", "C4, C5, C7 and C10": "1 H at 1.08 Å and 2 C at 1.37 to 1.42 Å (C–C–C 120 to 121°)", "C8 and C12": "3 C at 1.41 to 1.44 Å", "C9": "2 C at 1.41 Å and 1 N at 1.41 Å", "H1, H2, H3, H4, H5, H6, H7, H8, H9, H10, H11, H12, H13 and H14": "1 C at 1.08 to 1.11 Å", "N": "3 C (1 at 1.41 and 2 at 1.45 Å)"}, "lowest_mixture_of_other_formulas": [{"formula": "CH4", "space_group": "I-43m", "share_of_atoms": 0.509, "formation_energy_eV_per_atom": -0.258, "structure_is_from": "the Materials Project"}, {"formula": "C", "share_of_atoms": 0.343}, {"formula": "NH3", "space_group": "P2_13", "share_of_atoms": 0.148, "formation_energy_eV_per_atom": -0.365, "structure_is_from": "the Materials Project"}], "energy_above_that_mixture_meV_per_atom": 133}, "measured": ["Measured at 123 K: a = 7.388 Å, b = 7.625 Å, c = 9.047 Å, α = 101.60°, β = 103.11° and γ = 99.66° (Sasaki et al., Journal of the American Chemical Society, 2016; COD 4130461). The relaxed volume is 5.1% smaller. In the measured cell, the relaxed fractional coordinates put every atom but H within 0.22 Å of its measured place, and every H within 0.46 Å. A measured place of H is often rough, above all where it was found with X-rays, which hardly see H and put it too near the atom that it is bonded to."], "notes_on_the_results": {"notes": ["DFT reaches this structure both by itself and after a learned potential has taken the relaxation's first steps. No distortion of lower symmetry was looked for, except any that an order of spins or orbitals brings, so the crystal may be unstable against one.", "Its volume ends 5% smaller than in the measured structure from which it began. The calculation leaves out thermal and zero-point expansion.", "The strongest bonds, judged by their lengths, form separate C₂₄H₂₈N₂ groups, and the shortest contact between those is H–H at 2.28 Å. Between atoms other than H it is C–C at 3.34 Å.", "No moments survive from a start with parallel spins.", "The band gap is indirect, from the zone-boundary point k = (0.5, 0, −0.5) to the zone-boundary point k = (0.5, −0.5, 0). The least direct gap lies at the zone-boundary point k = (0.5, −0.5, 0). Here k is in the reciprocal axes of the conventional cell.", "In our tests on crystals of molecules, so narrow a gap in r²SCAN+rVV10 was typically 25 to 40% narrower than HSE06's, which may itself be too narrow."]}, "run_times": {"relaxation_and_ground_state": ["The learned potential PET-MAD, first guess at the structure, which DFT may not use (54 atoms): 39 s on 4 vCPUs (AMD EPYC).", "r²SCAN+rVV10 single point, 2 runs (54 atoms, 3×3×3 k-mesh, spin-polarised): 11 s each on 16 vCPUs (AMD EPYC).", "r²SCAN+rVV10 relaxation, 5 runs (54 atoms): from 11 s (36 k-points, 2 steps) to 25 s (3×3×3 k-mesh, 14 steps) on 16 vCPUs (AMD EPYC), summing to 79 s.", "r²SCAN+rVV10 single point with band energies, 3 runs (54 atoms, 36 k-points): from 9 s (bands at 15 k-points) to 17 s (bands at 94 k-points) on 16 vCPUs (AMD EPYC), summing to 36 s.", "Together these used 39 vCPU-minutes."]}}